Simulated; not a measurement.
{"formula": "VRuRhIr", "space_group": "Pmmm", "property": "Bader charges", "method": {"name": "r²SCAN, with Bader's analysis of the density", "program": "our DFT code", "known_error": "In our tests on over 100 crystals, our DFT code's and VASP's mean charges of an element differed by 0.01 e in the median, and by about 0.3 e at most, in perchlorates, where our DFT code's match a calculation with all the electrons."}, "notes": ["A Bader charge is not an oxidation state: in a salt it's usually smaller, and in an alloy it also counts how the atoms share the space.", "Our own script averages the atoms' charges, and gives any maximum of the density on a bond between two like atoms of a non-metal or metalloid to those atoms.", "Electrons between the atoms, as in an electride, count as an atom's unless the density has a maximum there.", "The values leave out spin–orbit coupling."], "structure": {"cell": {"a": 3.775, "b": 3.784, "c": 3.794}, "sites": [["V", "1a", 0, 0, 0], ["Ru", "1f", 0.5, 0.5, 0], ["Rh", "1g", 0, 0.5, 0.5], ["Ir", "1d", 0.5, 0, 0.5]], "relaxed_in": "r²SCAN", "starting_structure": "a calculated one from the Alexandria database"}, "values": {"mean_charges_e": {"V": 1.31, "Ru": -0.15, "Rh": -0.4, "Ir": -0.75}, "mean_basin_volumes_Å3": {"V": 8.8, "Ru": 14.3, "Rh": 14.4, "Ir": 16.7}}, "ground_state": {"method": "r²SCAN", "program": "our DFT code", "energy_above_hull_meV_per_atom": 15, "magnetic_order": "none"}, "run_times": {"this_property": ["Our DFT code, r²SCAN single point with Bader charges (4 atoms, 3,920 k-points): 41 s on 4 vCPUs (AMD EPYC)."]}}